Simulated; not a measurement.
{"series": "Ions by the loss of L from Ru(CO)3L (L neutral), in the gas", "what_changes": "the ligand L", "about": "These values are gathered from the members' own records, and the series may have further members that aren't given here. A pair of members is compared in the methods that have both. The methods disagree on it if two put it in opposite orders, each by more than any stated margin, and it's otherwise too close to tell if one is within that margin. Signs are counted likewise. A percentage is null where the mean size is within the margin. Agreement between methods doesn't show that they're right.", "quantities": [{"quantity": "the threshold at 0 K of dissociative ionisation, in eV", "methods_and_checks": ["A threshold is the least energy that an electron has to bring for the parts at rest, with no barrier or resonance calculated, and a negative one means that the step gives out energy. Single points in PySCF, in a triple-zeta basis with diffuse functions (quadruple zeta for CCSD(T)), on ωB97X-D3(BJ) structures, with a shared spin–orbit shift and, unless the value is vertical, zero-point energy. A member may never have been made. Each ion has the lowest form that any start reached. Other isomers weren't searched for, and may lie lower. The check that follows covers only the members that are marked as within it. On 16 measured thresholds of dissociative ionisation (of halomethanes, three hydrides and three carbonyls), ωB97M-V is off by a mean of 0.25 eV (2.1%), which passes the limit of 3% that was set beforehand, as do its trends."], "members": [{"member": "e⁻ + Ru(cod)(CO)3 → Ru(CO)3⁺ + cod + 2 e⁻ (L = cod, 1,5-cyclooctadiene)", "note": "ωB97M-V lies 0.30 eV outside the other functionals' range for this value, so the main value is unsure. In smaller compounds of transition metals where it did so, CCSD(T) usually lay towards the others.", "ωB97M-V": 9.66, "PBE0-D3(BJ)": 9.96, "r²SCAN-D4": 10.21, "B2GP-PLYP-D3(BJ)": 10.53}, {"member": "e⁻ + Ru(chd)(CO)3 → Ru(CO)3⁺ + chd + 2 e⁻ (L = chd, 1,3-cyclohexadiene)", "ωB97M-V": 9.94, "PBE0-D3(BJ)": 10.24, "r²SCAN-D4": 10.47, "B2GP-PLYP-D3(BJ)": 10.8}, {"member": "e⁻ + Ru(C4H6)(CO)3 → Ru(CO)3⁺ + 1,3-C4H6 + 2 e⁻ (L = C4H6, butadiene)", "ωB97M-V": 9.93, "PBE0-D3(BJ)": 10.22, "r²SCAN-D4": 10.44, "B2GP-PLYP-D3(BJ)": 10.69}, {"member": "e⁻ + Ru(dmbd)(CO)3 → Ru(CO)3⁺ + dmbd + 2 e⁻ (L = dmbd, 2,3-dimethylbutadiene)", "ωB97M-V": 10.03, "PBE0-D3(BJ)": 10.33, "r²SCAN-D4": 10.53, "B2GP-PLYP-D3(BJ)": 10.86}, {"member": "e⁻ + Ru(C2H4)(CO)3 → Ru(CO)3⁺ + C2H4 + 2 e⁻ (L = C2H4, ethylene)", "note": "ωB97M-V lies 0.44 eV outside the other functionals' range for this value, so the main value is unsure. In smaller compounds of transition metals where it did so, CCSD(T) usually lay towards the others.", "ωB97M-V": 8.59, "PBE0-D3(BJ)": 9.04, "r²SCAN-D4": 9.3, "B2GP-PLYP-D3(BJ)": 9.4}, {"member": "e⁻ + Ru(vtms)(CO)3 → Ru(CO)3⁺ + SiMe3(vinyl) + 2 e⁻ (L = vtms, vinyltrimethylsilane)", "note": "Ru(vtms)(CO)3 has 1 further Ru–H contact at a bonding distance (2.00 Å). ωB97M-V lies 0.33 eV outside the other functionals' range for this value, so the main value is unsure. In smaller compounds of transition metals where it did so, CCSD(T) usually lay towards the others.", "ωB97M-V": 8.89, "PBE0-D3(BJ)": 9.22, "r²SCAN-D4": 9.46, "B2GP-PLYP-D3(BJ)": 9.64}, {"member": "e⁻ + Ru(C2Me2)(CO)3 → Ru(CO)3⁺ + MeC≡CMe + 2 e⁻ (L = C2Me2, 2-butyne)", "note": "ωB97M-V lies 0.48 eV outside the other functionals' range for this value, so the main value is unsure. In smaller compounds of transition metals where it did so, CCSD(T) usually lay towards the others.", "ωB97M-V": 8.99, "PBE0-D3(BJ)": 9.47, "r²SCAN-D4": 9.75, "B2GP-PLYP-D3(BJ)": 9.81}, {"member": "e⁻ + Ru(CO)4 → Ru(CO)3⁺ + CO + 2 e⁻ (L = CO, carbonyl)", "note": "ωB97M-V is 0.44 eV from CCSD(T) for this value, so the main value is unsure. CCSD(T) is unsure, since its triples move it by 0.66 eV for this value.", "ωB97M-V": 8.77, "PBE0-D3(BJ)": 9.29, "r²SCAN-D4": 9.58, "B2GP-PLYP-D3(BJ)": 9.61, "CCSD(T)": 9.2}, {"member": "e⁻ + Ru(CO)3(N2) → Ru(CO)3⁺ + N2 + 2 e⁻ (L = N2, dinitrogen)", "note": "ωB97M-V is 0.45 eV from CCSD(T) for this value, so the main value is unsure. CCSD(T) is unsure, since its triples move it by 0.61 eV for this value.", "ωB97M-V": 7.96, "PBE0-D3(BJ)": 8.4, "r²SCAN-D4": 8.69, "B2GP-PLYP-D3(BJ)": 8.76, "CCSD(T)": 8.41}, {"member": "e⁻ + Ru(CO)3(CNMe) → Ru(CO)3⁺ + CNMe + 2 e⁻ (L = CNMe, methyl isocyanide)", "note": "ωB97M-V lies 0.52 eV outside the other functionals' range for this value, so the main value is unsure. In smaller compounds of transition metals where it did so, CCSD(T) usually lay towards the others.", "ωB97M-V": 9.03, "PBE0-D3(BJ)": 9.56, "r²SCAN-D4": 9.83, "B2GP-PLYP-D3(BJ)": 9.95}, {"member": "e⁻ + Ru(CO)3(PF3) → Ru(CO)3⁺ + PF3 + 2 e⁻ (L = PF3, trifluorophosphine)", "note": "ωB97M-V lies 0.38 eV outside the other functionals' range for this value, so the main value is unsure. In smaller compounds of transition metals where it did so, CCSD(T) usually lay towards the others.", "ωB97M-V": 8.84, "PBE0-D3(BJ)": 9.22, "r²SCAN-D4": 9.45, "B2GP-PLYP-D3(BJ)": 9.62}, {"member": "e⁻ + Ru(CO)3(PH3) → Ru(CO)3⁺ + PH3 + 2 e⁻ (L = PH3, phosphine)", "note": "ωB97M-V is 0.48 eV from CCSD(T) for this value, so the main value is unsure. CCSD(T) is unsure, since its triples move it by 0.66 eV for this value.", "ωB97M-V": 8.64, "PBE0-D3(BJ)": 9.09, "r²SCAN-D4": 9.29, "B2GP-PLYP-D3(BJ)": 9.57, "CCSD(T)": 9.13}, {"member": "e⁻ + Ru(CO)3(PMe3) → Ru(CO)3⁺ + PMe3 + 2 e⁻ (L = PMe3, trimethylphosphine)", "note": "ωB97M-V lies 0.50 eV outside the other functionals' range for this value, so the main value is unsure. In smaller compounds of transition metals where it did so, CCSD(T) usually lay towards the others.", "ωB97M-V": 9.2, "PBE0-D3(BJ)": 9.7, "r²SCAN-D4": 9.93, "B2GP-PLYP-D3(BJ)": 10.23}, {"member": "e⁻ + Ru(CO)3(NH3) → Ru(CO)3⁺ + NH3 + 2 e⁻ (L = NH3, ammine)", "note": "ωB97M-V is 0.49 eV from CCSD(T) for this value, so the main value is unsure. CCSD(T) is unsure, since its triples move it by 0.63 eV for this value.", "ωB97M-V": 8.54, "PBE0-D3(BJ)": 8.93, "r²SCAN-D4": 9.18, "B2GP-PLYP-D3(BJ)": 9.36, "CCSD(T)": 9.03}, {"member": "e⁻ + Ru(CO)3(NMe3) → Ru(CO)3⁺ + NMe3 + 2 e⁻ (L = NMe3, trimethylamine)", "note": "ωB97M-V lies 0.36 eV outside the other functionals' range for this value, so the main value is unsure. In smaller compounds of transition metals where it did so, CCSD(T) usually lay towards the others.", "ωB97M-V": 8.68, "PBE0-D3(BJ)": 9.03, "r²SCAN-D4": 9.34, "B2GP-PLYP-D3(BJ)": 9.61}, {"member": "e⁻ + Ru(CO)3(py) → Ru(CO)3⁺ + pyridine + 2 e⁻ (L = py, pyridine)", "note": "ωB97M-V lies 0.41 eV outside the other functionals' range for this value, so the main value is unsure. In smaller compounds of transition metals where it did so, CCSD(T) usually lay towards the others.", "ωB97M-V": 8.69, "PBE0-D3(BJ)": 9.1, "r²SCAN-D4": 9.4, "B2GP-PLYP-D3(BJ)": 9.62}, {"member": "e⁻ + Ru(CO)3(NCMe) → Ru(CO)3⁺ + MeCN + 2 e⁻ (L = NCMe, acetonitrile)", "note": "ωB97M-V lies 0.43 eV outside the other functionals' range for this value, so the main value is unsure. In smaller compounds of transition metals where it did so, CCSD(T) usually lay towards the others.", "ωB97M-V": 8.5, "PBE0-D3(BJ)": 8.94, "r²SCAN-D4": 9.22, "B2GP-PLYP-D3(BJ)": 9.38}, {"member": "e⁻ + Ru(CO)3(tBu-dad) → Ru(CO)3⁺ + tBu-dad + 2 e⁻ (L = tBu-dad, 1,4-di-tert-butyl-1,4-diazabutadiene)", "note": "ωB97M-V lies 0.61 eV outside the other functionals' range for this value, so the main value is unsure. In smaller compounds of transition metals where it did so, CCSD(T) usually lay towards the others. In the reference determinant of B2GP-PLYP-D3(BJ), Ru(CO)3(tBu-dad) is a mixture of spins (⟨S²⟩ is 0.64, against 0.00 for a pure singlet), which makes B2GP-PLYP-D3(BJ) less sure. Its own record has more doubts.", "ωB97M-V": 9.6, "PBE0-D3(BJ)": 10.21, "r²SCAN-D4": 10.64, "B2GP-PLYP-D3(BJ)": 10.37}, {"member": "e⁻ + Ru(CO)3(OH2) → Ru(CO)3⁺ + H2O + 2 e⁻ (L = OH2, aqua)", "note": "ωB97M-V is 0.45 eV from CCSD(T) for this value, so the main value is unsure. CCSD(T) is unsure, since its triples move it by 0.60 eV for this value.", "ωB97M-V": 8.07, "PBE0-D3(BJ)": 8.4, "r²SCAN-D4": 8.71, "B2GP-PLYP-D3(BJ)": 8.83, "CCSD(T)": 8.52}, {"member": "e⁻ + Ru(CO)3(thf) → Ru(CO)3⁺ + THF + 2 e⁻ (L = thf, tetrahydrofuran)", "note": "ωB97M-V lies 0.33 eV outside the other functionals' range for this value, so the main value is unsure. In smaller compounds of transition metals where it did so, CCSD(T) usually lay towards the others.", "ωB97M-V": 8.37, "PBE0-D3(BJ)": 8.7, "r²SCAN-D4": 9.02, "B2GP-PLYP-D3(BJ)": 9.24}], "agreement": {"margin": 0.05, "all methods": {"on_each_member's_sign": {"agree": 20, "disagree": 0}, "on_each_pair's_order": {"agree": 164, "disagree": 6, "too_close_to_tell": 20}}, "PBE0-D3(BJ) against ωB97M-V": {"on_each_member's_sign": {"agree": 20, "disagree": 0}, "on_each_pair's_order": {"agree": 174, "disagree": 3, "too_close_to_tell": 13}, "mean_difference": 0.407, "mean_absolute_difference_as_percent_of_the_mean_size": 4.5, "mean_absolute_difference_in_changes_between_members_as_percent_of_their_mean_size": 15.3}, "r²SCAN-D4 against ωB97M-V": {"on_each_member's_sign": {"agree": 20, "disagree": 0}, "on_each_pair's_order": {"agree": 172, "disagree": 6, "too_close_to_tell": 12}, "mean_difference": 0.676, "mean_absolute_difference_as_percent_of_the_mean_size": 7.6, "mean_absolute_difference_in_changes_between_members_as_percent_of_their_mean_size": 19.8}, "B2GP-PLYP-D3(BJ) against ωB97M-V": {"on_each_member's_sign": {"agree": 20, "disagree": 0}, "on_each_pair's_order": {"agree": 170, "disagree": 0, "too_close_to_tell": 20}, "mean_difference": 0.848, "mean_absolute_difference_as_percent_of_the_mean_size": 9.5, "mean_absolute_difference_in_changes_between_members_as_percent_of_their_mean_size": 12.1}, "CCSD(T) against ωB97M-V": {"on_each_member's_sign": {"agree": 5, "disagree": 0}, "on_each_pair's_order": {"agree": 10, "disagree": 0}, "mean_difference": 0.462, "mean_absolute_difference_as_percent_of_the_mean_size": 5.5, "mean_absolute_difference_in_changes_between_members_as_percent_of_their_mean_size": 7.3}}}, {"quantity": "the threshold at 0 K of dissociative attachment, with the electron on what remains, in eV", "methods_and_checks": ["A threshold is the least energy that an electron has to bring for the parts at rest, with no barrier or resonance calculated, and a negative one means that the step gives out energy. Single points in PySCF, in a triple-zeta basis with diffuse functions (quadruple zeta for CCSD(T)), on ωB97X-D3(BJ) structures, with a shared spin–orbit shift and, unless the value is vertical, zero-point energy. A member may never have been made. Each ion has the lowest form that any start reached. Other isomers weren't searched for, and may lie lower. Thresholds of attachment aren't checked against measurements."], "members": [{"member": "e⁻ + Ru(cod)(CO)3 → Ru(CO)3⁻ + cod (L = cod, 1,5-cyclooctadiene)", "ωB97M-V": 0.92, "PBE0-D3(BJ)": 0.68, "r²SCAN-D4": 0.52, "B2GP-PLYP-D3(BJ)": 0.75}, {"member": "e⁻ + Ru(chd)(CO)3 → Ru(CO)3⁻ + chd (L = chd, 1,3-cyclohexadiene)", "ωB97M-V": 1.2, "PBE0-D3(BJ)": 0.96, "r²SCAN-D4": 0.78, "B2GP-PLYP-D3(BJ)": 1.01}, {"member": "e⁻ + Ru(C4H6)(CO)3 → Ru(CO)3⁻ + 1,3-C4H6 (L = C4H6, butadiene)", "ωB97M-V": 1.19, "PBE0-D3(BJ)": 0.94, "r²SCAN-D4": 0.75, "B2GP-PLYP-D3(BJ)": 0.91}, {"member": "e⁻ + Ru(dmbd)(CO)3 → Ru(CO)3⁻ + dmbd (L = dmbd, 2,3-dimethylbutadiene)", "ωB97M-V": 1.29, "PBE0-D3(BJ)": 1.04, "r²SCAN-D4": 0.84, "B2GP-PLYP-D3(BJ)": 1.08}, {"member": "e⁻ + Ru(C2H4)(CO)3 → Ru(CO)3⁻ + C2H4 (L = C2H4, ethylene)", "ωB97M-V": -0.15, "PBE0-D3(BJ)": -0.25, "r²SCAN-D4": -0.39, "B2GP-PLYP-D3(BJ)": -0.39}, {"member": "e⁻ + Ru(vtms)(CO)3 → Ru(CO)3⁻ + SiMe3(vinyl) (L = vtms, vinyltrimethylsilane)", "note": "Ru(vtms)(CO)3 has 1 further Ru–H contact at a bonding distance (2.00 Å).", "ωB97M-V": 0.15, "PBE0-D3(BJ)": -0.07, "r²SCAN-D4": -0.23, "B2GP-PLYP-D3(BJ)": -0.15}, {"member": "e⁻ + Ru(C2Me2)(CO)3 → Ru(CO)3⁻ + MeC≡CMe (L = C2Me2, 2-butyne)", "ωB97M-V": 0.25, "PBE0-D3(BJ)": 0.19, "r²SCAN-D4": 0.06, "B2GP-PLYP-D3(BJ)": 0.03}, {"member": "e⁻ + Ru(CO)4 → Ru(CO)3⁻ + CO (L = CO, carbonyl)", "ωB97M-V": 0.03, "PBE0-D3(BJ)": 0.01, "r²SCAN-D4": -0.11, "B2GP-PLYP-D3(BJ)": -0.17, "CCSD(T)": -0.12}, {"member": "e⁻ + Ru(CO)3(N2) → Ru(CO)3⁻ + N2 (L = N2, dinitrogen)", "ωB97M-V": -0.78, "PBE0-D3(BJ)": -0.88, "r²SCAN-D4": -1.0, "B2GP-PLYP-D3(BJ)": -1.02, "CCSD(T)": -0.92}, {"member": "e⁻ + Ru(CO)3(CNMe) → Ru(CO)3⁻ + CNMe (L = CNMe, methyl isocyanide)", "ωB97M-V": 0.3, "PBE0-D3(BJ)": 0.27, "r²SCAN-D4": 0.14, "B2GP-PLYP-D3(BJ)": 0.17}, {"member": "e⁻ + Ru(CO)3(PF3) → Ru(CO)3⁻ + PF3 (L = PF3, trifluorophosphine)", "ωB97M-V": 0.1, "PBE0-D3(BJ)": -0.06, "r²SCAN-D4": -0.24, "B2GP-PLYP-D3(BJ)": -0.17}, {"member": "e⁻ + Ru(CO)3(PH3) → Ru(CO)3⁻ + PH3 (L = PH3, phosphine)", "ωB97M-V": -0.1, "PBE0-D3(BJ)": -0.19, "r²SCAN-D4": -0.4, "B2GP-PLYP-D3(BJ)": -0.22, "CCSD(T)": -0.19}, {"member": "e⁻ + Ru(CO)3(PMe3) → Ru(CO)3⁻ + PMe3 (L = PMe3, trimethylphosphine)", "ωB97M-V": 0.47, "PBE0-D3(BJ)": 0.42, "r²SCAN-D4": 0.24, "B2GP-PLYP-D3(BJ)": 0.44}, {"member": "e⁻ + Ru(CO)3(NH3) → Ru(CO)3⁻ + NH3 (L = NH3, ammine)", "ωB97M-V": -0.2, "PBE0-D3(BJ)": -0.36, "r²SCAN-D4": -0.51, "B2GP-PLYP-D3(BJ)": -0.42, "CCSD(T)": -0.29}, {"member": "e⁻ + Ru(CO)3(NMe3) → Ru(CO)3⁻ + NMe3 (L = NMe3, trimethylamine)", "ωB97M-V": -0.06, "PBE0-D3(BJ)": -0.25, "r²SCAN-D4": -0.35, "B2GP-PLYP-D3(BJ)": -0.18}, {"member": "e⁻ + Ru(CO)3(py) → Ru(CO)3⁻ + pyridine (L = py, pyridine)", "ωB97M-V": -0.05, "PBE0-D3(BJ)": -0.19, "r²SCAN-D4": -0.29, "B2GP-PLYP-D3(BJ)": -0.16}, {"member": "e⁻ + Ru(CO)3(NCMe) → Ru(CO)3⁻ + MeCN (L = NCMe, acetonitrile)", "ωB97M-V": -0.24, "PBE0-D3(BJ)": -0.35, "r²SCAN-D4": -0.47, "B2GP-PLYP-D3(BJ)": -0.41}, {"member": "e⁻ + Ru(CO)3(tBu-dad) → Ru(CO)3⁻ + tBu-dad (L = tBu-dad, 1,4-di-tert-butyl-1,4-diazabutadiene)", "note": "In the reference determinant of B2GP-PLYP-D3(BJ), Ru(CO)3(tBu-dad) is a mixture of spins (⟨S²⟩ is 0.64, against 0.00 for a pure singlet), which makes B2GP-PLYP-D3(BJ) less sure. ", "ωB97M-V": 0.86, "PBE0-D3(BJ)": 0.93, "r²SCAN-D4": 0.96, "B2GP-PLYP-D3(BJ)": 0.59}, {"member": "e⁻ + Ru(CO)3(OH2) → Ru(CO)3⁻ + H2O (L = OH2, aqua)", "ωB97M-V": -0.67, "PBE0-D3(BJ)": -0.88, "r²SCAN-D4": -0.98, "B2GP-PLYP-D3(BJ)": -0.96, "CCSD(T)": -0.8}, {"member": "e⁻ + Ru(CO)3(thf) → Ru(CO)3⁻ + THF (L = thf, tetrahydrofuran)", "ωB97M-V": -0.36, "PBE0-D3(BJ)": -0.58, "r²SCAN-D4": -0.67, "B2GP-PLYP-D3(BJ)": -0.54}], "agreement": {"margin": 0.05, "all methods": {"on_each_member's_sign": {"agree": 15, "disagree": 2, "too_close_to_tell": 3}, "on_each_pair's_order": {"agree": 164, "disagree": 6, "too_close_to_tell": 20}}, "PBE0-D3(BJ) against ωB97M-V": {"on_each_member's_sign": {"agree": 16, "disagree": 2, "too_close_to_tell": 2}, "on_each_pair's_order": {"agree": 174, "disagree": 3, "too_close_to_tell": 13}, "mean_difference": -0.138, "mean_absolute_difference_as_percent_of_the_mean_size": 31.1, "mean_absolute_difference_in_changes_between_members_as_percent_of_their_mean_size": 15.1}, "r²SCAN-D4 against ωB97M-V": {"on_each_member's_sign": {"agree": 16, "disagree": 2, "too_close_to_tell": 2}, "on_each_pair's_order": {"agree": 172, "disagree": 6, "too_close_to_tell": 12}, "mean_difference": -0.275, "mean_absolute_difference_as_percent_of_the_mean_size": 60.8, "mean_absolute_difference_in_changes_between_members_as_percent_of_their_mean_size": 19.8}, "B2GP-PLYP-D3(BJ) against ωB97M-V": {"on_each_member's_sign": {"agree": 15, "disagree": 2, "too_close_to_tell": 3}, "on_each_pair's_order": {"agree": 170, "disagree": 0, "too_close_to_tell": 20}, "mean_difference": -0.198, "mean_absolute_difference_as_percent_of_the_mean_size": 42.3, "mean_absolute_difference_in_changes_between_members_as_percent_of_their_mean_size": 11.8}, "CCSD(T) against ωB97M-V": {"on_each_member's_sign": {"agree": 4, "disagree": 0, "too_close_to_tell": 1}, "on_each_pair's_order": {"agree": 10, "disagree": 0}, "mean_difference": -0.12, "mean_absolute_difference_as_percent_of_the_mean_size": 33.7, "mean_absolute_difference_in_changes_between_members_as_percent_of_their_mean_size": 7.8}}}, {"quantity": "the threshold at 0 K of dissociative attachment, with the electron on what is lost, in eV", "methods_and_checks": ["A threshold is the least energy that an electron has to bring for the parts at rest, with no barrier or resonance calculated, and a negative one means that the step gives out energy. Single points in PySCF, in a triple-zeta basis with diffuse functions (quadruple zeta for CCSD(T)), on ωB97X-D3(BJ) structures, with a shared spin–orbit shift and, unless the value is vertical, zero-point energy. A member may never have been made. Each ion has the lowest form that any start reached. Other isomers weren't searched for, and may lie lower. Thresholds of attachment aren't checked against measurements."], "members": [{"member": "e⁻ + Ru(CO)3(CNMe) → Ru(CO)3 + CNMe⁻ (as loosely held pieces) (L = CNMe, methyl isocyanide)", "note": "CNMe⁻ has 1 stretched or broken N–C bond (3.40 Å). Without the long bond, its pieces are CN (Hirshfeld charge -0.92) and CH3 (Hirshfeld charge -0.08). So this value isn't comparable with an intact ion's.", "ωB97M-V": 2.11, "PBE0-D3(BJ)": 2.4, "r²SCAN-D4": 2.23, "B2GP-PLYP-D3(BJ)": 2.33}, {"member": "e⁻ + Ru(CO)3(PF3) → Ru(CO)3 + PF3⁻ (L = PF3, trifluorophosphine)", "ωB97M-V": 2.05, "PBE0-D3(BJ)": 1.96, "r²SCAN-D4": 1.93, "B2GP-PLYP-D3(BJ)": 2.16}, {"member": "e⁻ + Ru(CO)3(tBu-dad) → Ru(CO)3 + tBu-dad⁻ (L = tBu-dad, 1,4-di-tert-butyl-1,4-diazabutadiene)", "note": "In the reference determinant of B2GP-PLYP-D3(BJ), Ru(CO)3(tBu-dad) is a mixture of spins (⟨S²⟩ is 0.64, against 0.00 for a pure singlet), which makes B2GP-PLYP-D3(BJ) less sure. ", "ωB97M-V": 2.27, "PBE0-D3(BJ)": 2.45, "r²SCAN-D4": 2.53, "B2GP-PLYP-D3(BJ)": 2.47}], "agreement": {"margin": 0.05, "all methods": {"on_each_member's_sign": {"agree": 3, "disagree": 0}, "on_each_pair's_order": {"agree": 2, "disagree": 0, "too_close_to_tell": 1}}, "PBE0-D3(BJ) against ωB97M-V": {"on_each_member's_sign": {"agree": 3, "disagree": 0}, "on_each_pair's_order": {"agree": 2, "disagree": 0, "too_close_to_tell": 1}, "mean_difference": 0.127, "mean_absolute_difference_as_percent_of_the_mean_size": 8.7, "mean_absolute_difference_in_changes_between_members_as_percent_of_their_mean_size": 172.7}, "r²SCAN-D4 against ωB97M-V": {"on_each_member's_sign": {"agree": 3, "disagree": 0}, "on_each_pair's_order": {"agree": 3, "disagree": 0}, "mean_difference": 0.0867, "mean_absolute_difference_as_percent_of_the_mean_size": 7.8, "mean_absolute_difference_in_changes_between_members_as_percent_of_their_mean_size": 172.7}, "B2GP-PLYP-D3(BJ) against ωB97M-V": {"on_each_member's_sign": {"agree": 3, "disagree": 0}, "on_each_pair's_order": {"agree": 3, "disagree": 0}, "mean_difference": 0.177, "mean_absolute_difference_as_percent_of_the_mean_size": 8.2, "mean_absolute_difference_in_changes_between_members_as_percent_of_their_mean_size": 50.0}}}]}